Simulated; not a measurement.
{"formula": "C18H15Cl3N2Zn", "space_group": "P-1", "property": "refractive index and optical absorption", "method": {"name": "r²SCAN+rVV10 by independent particles, moved to HSE06's gap, without excitons, local fields, phonons or spin–orbit coupling", "program": "dft", "known_error": "In our tests on three crystals of molecules or rare-gas atoms the refractive index was 6 to 9% too high, partly because their relaxed cells are denser than the measured ones."}, "notes": ["Local fields, which are strong in a molecule or a molecular ion, would lower the index most along its bonds, and can halve the birefringence.", "The onsets rest on HSE06's gap, which is too narrow in such crystals, and leave out excitons, which lower a real edge and so take back much of that error, or reverse it. In our two tests, that gap lay 0.3 and 0.4 eV above the measured edge of absorption.", "The remaining notes are on the crystal's structure and ground state.", "In a crystal of molecules, the gap in r²SCAN+rVV10 was typically 35 to 45% narrower than by G₀W₀ in our tests."], "values": {"refractive_index_at_long_wavelengths": 1.87, "electronic_permittivity": 3.51, "refractive_index_at_589_nm": 1.95, "refractive_index_at_589_nm_by_polarisation": {"at 45° from c": 1.62, "at 32° from b": 1.98, "at 38° from a": 2.2}, "birefringence_at_long_wavelengths": 0.489, "birefringence_at_589_nm": 0.577, "abbe_number": 15, "onset_of_direct_absorption_at_1_per_μm_eV": 3.47, "onset_above_band_gap_eV": 0.27, "onset_of_direct_absorption_at_10_per_μm_eV": 3.84, "direct_absorption_at_589_nm_per_μm": 0, "efficiency_of_an_ideal_solar_cell_0.5_μm_thick_by_direct_absorption_percent": 1.7}, "structure": {"cell": {"a": 8.066, "b": 9.396, "c": 11.629, "alpha": 99.93, "beta": 94.79, "gamma": 106.2}, "sites": [["N", "2i", 0.0488, 0.2604, 0.0656], ["N", "2i", 0.3599, 0.4989, 0.2991], ["H", "2i", -0.0029, 0.3389, 0.0381], ["H", "2i", 0.0165, 0.1312, 0.7453], ["H", "2i", 0.0271, 0.1315, 0.5543], ["H", "2i", 0.045, 0.4762, 0.3535], ["H", "2i", 0.1098, 0.6976, 0.5257], ["H", "2i", 0.2526, -0.0228, 0.1737], ["H", "2i", 0.272, 0.3471, 0.9955], ["H", "2i", 0.2695, 0.7547, 0.887], ["H", "2i", 0.2596, 0.5805, 0.6935], ["H", "2i", 0.3178, 0.129, 0.7121], ["H", "2i", 0.3289, 0.1337, 0.5174], ["H", "2i", 0.4148, 0.1646, 0.0601], ["H", "2i", 0.4405, 0.9432, 0.78], ["H", "2i", 0.4103, 0.7613, 0.5696], ["H", "2i", 0.4193, 0.4241, 0.7759], ["Zn", "2i", 0.2602, 0.6504, 0.23], ["C", "2i", 0.0266, 0.0557, 0.1659], ["C", "2i", 0.0207, 0.3049, 0.4566], ["C", "2i", 0.048, 0.8386, 0.8744], ["C", "2i", 0.0731, 0.0493, 0.7742], ["C", "2i", 0.0997, 0.2073, 0.5033], ["C", "2i", 0.1063, 0.4019, 0.3901], ["C", "2i", 0.1959, 0.0582, 0.1426], ["C", "2i", 0.2083, 0.2627, 0.0432], ["C", "2i", 0.2166, 0.8368, 0.8547], ["C", "2i", 0.2387, 0.0479, 0.7564], ["C", "2i", 0.2652, 0.2083, 0.4833], ["C", "2i", 0.2757, 0.4042, 0.3673], ["C", "2i", 0.2861, 0.161, 0.0815], ["C", "2i", 0.3097, 0.9413, 0.7963], ["C", "2i", 0.357, 0.3067, 0.4153], ["C", "2i", 0.3907, 0.59, 0.674], ["C", "2i", 0.4726, 0.6877, 0.6069], ["C", "2i", 0.4797, 0.4993, 0.72], ["Cl", "2i", 0.0303, 0.4266, 0.8348], ["Cl", "2i", 0.3328, 0.8636, 0.3679], ["Cl", "2i", 0.3948, 0.6742, 0.0695]], "relaxed_in": "r²SCAN+rVV10", "starting_structure": "a measured one from the Crystallography Open Database"}, "ground_state": {"method": "r²SCAN+rVV10", "program": "dft", "energy_above_hull_meV_per_atom": 162, "magnetic_order": "none"}, "notes_on_the_results": {"notes": ["Every transition is moved up by 0.69 eV, which makes the least direct gap 3.21 eV, as in HSE06. That is also its band gap, to within 0.02 eV.", "The transition across r²SCAN+rVV10's least direct gap, at Γ, is weak: its Kane energy 2|p|²/m is 0.02 eV, as a mean over polarisations. The first transition at that point whose mean Kane energy is 1 eV or more lies 1.34 eV higher.", "Some polarisation reaches 1 per μm at 3.28 eV, and at 3.83 eV all of them do, a spread of 0.55 eV. The first polarisation lies at 35° from a and the last at 22° from c, 59° apart. In between, the strongest absorption falls back to 1.2 per μm, at 3.44 eV.", "Up to 10 eV, the mean ε₂, smoothed by 0.1 eV, has peaks of 4.7 at 4.6 eV, 4.2 at 5.3 eV, 4.0 at 6.0 eV and 1.8 at 8.2 eV.", "Sunlight (AM1.5G) offers 1.1 mA/cm² above the band gap of 3.20 eV, of which a film 500 nm thick on a mirror, with no reflection at its front, absorbs 0.6. With only the radiative loss of a perfect absorber with that gap, a film's efficiency would be 1.7%.", "The remaining notes are on the crystal's structure and ground state.", "Its volume ends 7% smaller than in the measured structure from which it began. The calculation leaves out thermal and zero-point expansion."]}, "run_times": {"this_property": ["HSE06 single point with band energies (78 atoms, 12 k-points, bands at 6 k-points): 51 s on 32 vCPUs (Intel Xeon).", "r²SCAN+rVV10 single point with independent-particle optics (78 atoms, 24 k-points, 12-point k-mesh for the optics, 325 bands, k·p interpolation between the k-points): 95 s on 16 vCPUs (Intel Xeon).", "r²SCAN+rVV10 single point with independent-particle optics (78 atoms, 24 k-points, 1 k-point for the optics, 111 empty bands): 3.0 min on 16 vCPUs (Intel Xeon).", "Together these used 1.7 vCPU-hours."]}}